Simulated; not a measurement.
{"reaction": "InH2(SiH3) → InH(SiH3) + H", "what": "Loss of H from dihydrido(silyl)indium as a radical, in the gas", "ligands": {"SiH3": "silyl"}, "about": "Each species is calculated as one uncharged molecule in vacuum, in its lowest form found, whatever its form in a real solid, liquid or vapour. Molecules are chosen to fill series, and some have never been made.", "series": ["Loss of H from MH2(SiH3) as a radical, in the gas", "Loss of X from In(SiH3)X2 as a radical, in the gas", "Loss of H from InH2Z as a radical, in the gas"], "method": {"program": "The DFT code, in Gaussian basis sets, with all electrons and scalar relativity (X2C).", "structures": "Shapes, conformers and spins were searched with the learned potential OrbMol-v2. The lowest few of each spin were then relaxed in PBE0-D3(BJ), which also gave the harmonic vibrations. That used x2c-TZVPPall on C and H, and the energies' basis on other atoms.", "energies": "Single points on those structures, each with a search for lower electronic states, in x2c-TZVPPall (quadruple zeta from K on) with added diffuse functions, and with no counterpoise correction. Open shells are unrestricted, and so is a singlet where that lowers it. Each species has the spin that is lowest in ωB97M-V, which is the main method. ωB97M(2) is a double hybrid.", "CCSD(T)": "On restricted Hartree–Fock orbitals, in x2c-TZVPPall, plus MP2's change on going to x2c-QZVPPall with added diffuse functions. Hf to Hg instead have cc-pwCVTZ-PP and cc-pwCVQZ-PP, with core potentials. The valence is correlated, with any shells just under it, and the rest is frozen. It isn't extrapolated to a complete basis.", "thermal_terms": "An ideal gas at 1 bar, of rigid rotors with PBE0-D3(BJ)'s unscaled harmonic vibrations. The entropy of modes under about 100 cm⁻¹ is damped by Grimme's formula. Only one conformer counts, so entropies and free energies of floppy molecules are rough. All the methods share these terms, and the spin–orbit shift.", "charges_and_bond_orders": "Intrinsic charges and spin populations come from the DFT code's own form of intrinsic atomic orbitals, and bond orders are Wiberg–Mayer indices in similar orbitals.", "spin_orbit_coupling": "Its shift is that of self-consistent two-component PBE0, in a triple-zeta basis with spin–orbit core potentials on heavy atoms. A light degenerate radical has its first-order lowering instead, and a free F, Cl or Br atom has its hydride's shift plus that lowering (an atom's from the DFT code's built-in PBE atom)."}, "check_against_measurements": "This reaction counts as unchecked, as the check had too few cases like it. On 36 measured main-group bond enthalpies (nearly all to H, halogens or alkyls, and none of them to Ga or In), ωB97M-V is off by a mean of 10 kJ/mol (3.1%), and passes the marks that were set beforehand.", "check_of_the_search": "Of 139 random reactions that were searched again, with 2.5 times the effort and other random starts, 0 of 263 species and 2 of 32 saddles came out over 4 kJ/mol lower. The largest fall in a barrier was 41 kJ/mol (13%). The reaction enthalpies moved by a mean of 0.1 kJ/mol (0.04%). That leaves out 1 whose repeat hadn't ended.", "products_less_reactants": {"enthalpy_at_298_K_kJ_per_mol": {"ωB97M-V": 297.0, "PBE0-D3(BJ)": 280.9, "r²SCAN-D4": 282.6, "ωB97M(2)": 295.2, "CCSD(T)": 294.0}, "agreement": "The 5 values agree on its sign. They span 16 kJ/mol, or 5% of ωB97M-V's.", "its_parts_kJ_per_mol": {"ωB97M-V electronic energy": 310.4, "spin–orbit shift": -0.1, "PBE0-D3(BJ) zero-point energy": -18.3, "heating to 298 K": 5.0}, "PBE0-D3(BJ)_entropy_at_298_K_J_per_mol_K": 112, "ωB97M-V_Gibbs_energy_at_1_bar_kJ_per_mol": {"298 K": 263, "500 K": 240, "700 K": 217}, "D3(BJ)_dispersion's_part_of_PBE0's_value_kJ_per_mol": 0.6}, "the_broken_bond_in_PBE0-D3(BJ)": {"ligand": "H", "distances_Å": {"In–H": 1.731}, "bond_order": 0.93, "relaxed_force_constant_N_per_m": 184, "ligand's_intrinsic_charge_e": -0.18, "ligand's_Bader_charge_e": -0.37, "electronic_energy_to_part_the_unrelaxed_fragments_kJ_per_mol": 295, "their_relaxation_afterwards_kJ_per_mol": {"the rest": -1, "the ligand": 0}}, "ceilings_on_the_rate": {"method": "A rough ceiling, as no path was searched: the equilibrium constant, times the rate at which the two products would rejoin if every collision of hard spheres 5 Å across did so, and at most kT/h. A barrier to rejoining, a change of spin or the need to line up makes the real rate lower, perhaps by powers of ten. It's the forward rate alone, in the high-pressure limit, so a small molecule at a reactor's pressure can be far slower, and a surface far faster. The rates aren't checked against measurements, and an error of 10 kJ/mol changes one 8-fold at 300 °C. The methods share their entropies, whose error can be tenfold too, and isn't in the spread.", "200 °C": {"log10_of_the_rate_per_s": {"ωB97M-V": -16.3, "PBE0-D3(BJ)": -14.5, "r²SCAN-D4": -14.7, "ωB97M(2)": -16.1, "CCSD(T)": -16.0}, "spread_across_methods_in_powers_of_ten": 1.8, "in_ωB97M-V": {"set_by": "the products' parting", "ΔH_kJ_per_mol": 299, "log10_of_the_prefactor_of_exp(−ΔH/RT)_per_s": 16.7}}, "300 °C": {"log10_of_the_rate_per_s": {"ωB97M-V": -10.6, "PBE0-D3(BJ)": -9.1, "r²SCAN-D4": -9.3, "ωB97M(2)": -10.4, "CCSD(T)": -10.3}, "spread_across_methods_in_powers_of_ten": 1.5, "in_ωB97M-V": {"set_by": "the products' parting", "ΔH_kJ_per_mol": 299, "log10_of_the_prefactor_of_exp(−ΔH/RT)_per_s": 16.7}}, "400 °C": {"log10_of_the_rate_per_s": {"ωB97M-V": -6.5, "PBE0-D3(BJ)": -5.3, "r²SCAN-D4": -5.4, "ωB97M(2)": -6.4, "CCSD(T)": -6.3}, "spread_across_methods_in_powers_of_ten": 1.2, "in_ωB97M-V": {"set_by": "the products' parting", "ΔH_kJ_per_mol": 300, "log10_of_the_prefactor_of_exp(−ΔH/RT)_per_s": 16.7}}}, "species": [{"species": "InH2(SiH3)", "name": "dihydrido(silyl)indium", "formula": "H5InSi", "spin": "singlet", "starts_relaxed": {"by the learned potential": 24, "by DFT, until clearly higher": 3}, "in_PBE0-D3(BJ)": {"bonds_to_the_centre": [{"ligand": "H", "count": 2, "distances_Å": {"In–H": 1.731}, "bond_order": 0.93, "relaxed_force_constant_N_per_m": 184, "ligand's_intrinsic_charge_e": -0.18}, {"ligand": "SiH3", "count": 1, "distances_Å": {"In–Si": 2.576}, "bond_order": 0.97, "relaxed_force_constant_N_per_m": 119, "ligand's_intrinsic_charge_e": -0.12}], "angles_degrees": {"H–In–H": [118], "H–In–Si": [120, 122]}, "centre's_charge_e": {"intrinsic": 0.48, "Bader": 0.88}, "dipole_moment_D": 0.09, "highest_filled_level_eV": -7.37, "orbital_gap_eV": 5.22, "zero_point_energy_kJ_per_mol": 92.6, "entropy_at_298_K_J_per_mol_K": 317, "strongest_harmonic_infrared_bands_[cm⁻¹,km/mol]": [[609, 306], [852, 222], [1792, 521], [2188, 69], [2206, 183]], "atoms_Å": "In 0.000 0.000 0.000; H -0.956 1.439 -0.105; H 1.293 -0.034 1.149; Si -0.533 -2.030 -1.494; H 0.596 -2.993 -1.590; H -1.701 -2.763 -0.928; H -0.899 -1.613 -2.875"}}, {"species": "InH(SiH3)", "name": "hydrido(silyl)indium", "formula": "H4InSi", "spin": "doublet", "⟨S²⟩_in_ωB97M-V": 0.754, "starts_relaxed": {"by the learned potential": 24, "by DFT, until clearly higher": 3}, "in_PBE0-D3(BJ)": {"bonds_to_the_centre": [{"ligand": "H", "count": 1, "distances_Å": {"In–H": 1.76}, "bond_order": 0.93, "relaxed_force_constant_N_per_m": 158, "ligand's_intrinsic_charge_e": -0.17}, {"ligand": "SiH3", "count": 1, "distances_Å": {"In–Si": 2.62}, "bond_order": 0.97, "relaxed_force_constant_N_per_m": 94, "ligand's_intrinsic_charge_e": -0.11}], "angles_degrees": {"H–In–Si": [124]}, "centre's_charge_e": {"intrinsic": 0.28, "Bader": 0.52}, "centre's_intrinsic_spin_population": 0.77, "dipole_moment_D": 0.4, "highest_filled_level_eV": -5.26, "orbital_gap_eV": 2.62, "zero_point_energy_kJ_per_mol": 74.3, "entropy_at_298_K_J_per_mol_K": 315, "strongest_harmonic_infrared_bands_[cm⁻¹,km/mol]": [[832, 352], [1653, 378], [2177, 101], [2195, 82], [2204, 82]], "atoms_Å": "In 0.000 0.000 0.000; H 1.333 0.663 -0.939; Si 0.292 -1.169 2.327; H -0.051 -2.609 2.158; H 1.647 -1.089 2.944; H -0.685 -0.585 3.287"}}, {"species": "H", "name": "hydrogen atom", "formula": "H", "smiles": "[H]", "spin": "doublet", "⟨S²⟩_in_ωB97M-V": 0.75}], "run_times": ["search over shapes, conformers and spins, with the learned potential OrbMol-v2, 2 runs (6 to 7 atoms): 17 to 18 s each on 4 vCPUs (AMD EPYC).", "PBE0-D3(BJ) relaxations and vibrations, in the DFT code, 3 runs (1 to 7 atoms): 4 to 188 s each on 4 vCPUs (AMD EPYC, Intel Xeon).", "single points in four functionals, with PBE0's charges and bond orders, in the DFT code, 3 runs (1 to 7 atoms): 7 to 53 s each on 4 vCPUs (AMD EPYC, Intel Xeon).", "PBE0 single points without and with spin–orbit coupling, in the DFT code, 3 runs (1 to 7 atoms): 3 to 20 s each on 4 vCPUs (AMD EPYC).", "CCSD(T) in a triple-zeta basis, and MP2 in a quadruple-zeta one, in the DFT code, 2 runs (6 to 7 atoms): 14 to 29 s each on 8 vCPUs (AMD EPYC).", "CCSD(T) in a triple-zeta basis, and MP2 in a quadruple-zeta one, in the DFT code (1 atoms): 2 s on 4 vCPUs (AMD EPYC).", "PBE0-D3(BJ) single points of the two unrelaxed fragments, in the DFT code (6 atoms): 7 s on 4 vCPUs (AMD EPYC)."]}